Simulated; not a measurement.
{"formula": "Zr2MoO4(PO4)2", "space_group": "Pbcn", "property": "shifts of the vibrations at Γ with pressure", "method": {"name": "harmonic modes at Γ, from force constants by perturbation theory in r²SCAN, in cells with 2% less and more volume, with the shape and atoms relaxed", "program": "The DFT code, with our own scripts for the modes and their slopes", "known_error": "In our tests on 14 insulators without moments, half of 62 measured slopes, all under 10 cm⁻¹ per GPa, were met within 0.4, and nine in ten within 1.1."}, "notes": ["A Grüneisen parameter is −d ln ν/d ln V, and a slope is that times the frequency over the bulk modulus, both at zero pressure and 0 K.", "Under 50 cm⁻¹ neither a Grüneisen parameter nor a slope counts as a value, since a small error in the forces can change them much.", "In our tests, two codes' Grüneisen parameters differed by up to 0.15 for lines above 170 cm⁻¹, and mostly by up to 0.4 for those from 90 to 150, and none under 90 was compared. For a line near 90 cm⁻¹ that pressure softens fast, they were −5.9 and −4.4.", "Polar modes are taken at their transverse frequencies.", "The remaining notes are on the crystal's structure and ground state.", "In a wide-gap oxide of Ti, V, Nb, Ta, Mo or W, the gap in r²SCAN is typically 0 to 15% below the measured edge of absorption, by our tests."], "values": {"highest_mode_slope_cm-1_per_GPa": 7.0, "highest_mode_gruneisen_parameter": 0.38, "least_gruneisen_parameter_of_modes_from_50_cm-1": null, "modes": [{"frequency_cm-1": 37, "symmetry": "B1g", "allowed_in": "Raman", "gruneisen_parameter": null, "slope_cm-1_per_GPa": null, "kinetic_energy_and_motion": "O 87%"}, {"frequency_cm-1": 50, "symmetry": "B3g", "allowed_in": "Raman", "gruneisen_parameter": null, "slope_cm-1_per_GPa": null, "kinetic_energy_and_motion": "O 92%"}, {"frequency_cm-1": 66, "symmetry": "Ag", "allowed_in": "Raman", "gruneisen_parameter": null, "slope_cm-1_per_GPa": null, "kinetic_energy_and_motion": "O 78%"}, {"frequency_cm-1": 66, "symmetry": "B1g", "allowed_in": "Raman", "gruneisen_parameter": null, "slope_cm-1_per_GPa": null, "kinetic_energy_and_motion": "O 93%"}, {"frequency_cm-1": 67, "symmetry": "Au", "allowed_in": "neither Raman nor infrared", "gruneisen_parameter": -2.0, "slope_cm-1_per_GPa": -2.1, "kinetic_energy_and_motion": "Zr 35%, O 34%, Mo 27%"}, {"frequency_cm-1": 68, "symmetry": "B1u", "allowed_in": "infrared", "gruneisen_parameter": -3.5, "slope_cm-1_per_GPa": -3.8, "kinetic_energy_and_motion": "O 45%, Mo 41%"}, {"frequency_cm-1": 69, "symmetry": "B3u", "allowed_in": "infrared", "gruneisen_parameter": -1.1, "slope_cm-1_per_GPa": -1.2, "kinetic_energy_and_motion": "Zr 36%, O 33%, Mo 26%"}, {"frequency_cm-1": 70, "symmetry": "B3g", "allowed_in": "Raman", "gruneisen_parameter": -1.6, "slope_cm-1_per_GPa": -1.7, "kinetic_energy_and_motion": "O 48%, Zr 34%"}, {"frequency_cm-1": 71, "symmetry": "B1g", "allowed_in": "Raman", "gruneisen_parameter": null, "slope_cm-1_per_GPa": null, "kinetic_energy_and_motion": "O 54%, Mo 26%"}, {"frequency_cm-1": 73, "symmetry": "B2g", "allowed_in": "Raman", "gruneisen_parameter": null, "slope_cm-1_per_GPa": null, "kinetic_energy_and_motion": "O 82%"}, {"frequency_cm-1": 78, "symmetry": "Au", "allowed_in": "neither Raman nor infrared", "gruneisen_parameter": -2.6, "slope_cm-1_per_GPa": -3.2, "kinetic_energy_and_motion": "O 44%, Zr 41%"}, {"frequency_cm-1": 80, "symmetry": "B3g", "allowed_in": "Raman", "gruneisen_parameter": null, "slope_cm-1_per_GPa": null, "kinetic_energy_and_motion": "O 73%"}, {"frequency_cm-1": 80, "symmetry": "B1u", "allowed_in": "infrared", "gruneisen_parameter": -1.5, "slope_cm-1_per_GPa": -1.9, "kinetic_energy_and_motion": "O 50%, Zr 28%, P 17%"}, {"frequency_cm-1": 86, "symmetry": "B2g", "allowed_in": "Raman", "gruneisen_parameter": null, "slope_cm-1_per_GPa": null, "kinetic_energy_and_motion": "O 86%; turns PO₄ groups"}, {"frequency_cm-1": 89, "symmetry": "B3g", "allowed_in": "Raman", "gruneisen_parameter": -1.7, "slope_cm-1_per_GPa": -2.4, "kinetic_energy_and_motion": "O 39%, Mo 29%, Zr 27%"}, {"frequency_cm-1": 92, "symmetry": "Ag", "allowed_in": "Raman", "gruneisen_parameter": -0.6, "slope_cm-1_per_GPa": -0.8, "kinetic_energy_and_motion": "Zr 52%, O 38%"}, {"frequency_cm-1": 98, "symmetry": "B3u", "allowed_in": "infrared", "gruneisen_parameter": -0.5, "slope_cm-1_per_GPa": -0.7, "kinetic_energy_and_motion": "O 61%, Mo 20%"}, {"frequency_cm-1": 100, "symmetry": "B1g", "allowed_in": "Raman", "gruneisen_parameter": -1.4, "slope_cm-1_per_GPa": -2.3, "kinetic_energy_and_motion": "O 39%, Zr 27%, Mo 21%"}, {"frequency_cm-1": 102, "symmetry": "B1u", "allowed_in": "infrared", "gruneisen_parameter": -0.8, "slope_cm-1_per_GPa": -1.2, "kinetic_energy_and_motion": "O 70%, Mo 17%"}, {"frequency_cm-1": 105, "symmetry": "B2g", "allowed_in": "Raman", "gruneisen_parameter": -2.0, "slope_cm-1_per_GPa": -3.4, "kinetic_energy_and_motion": "O 49%, Zr 27%, Mo 19%"}, {"frequency_cm-1": 106, "symmetry": "B2u", "allowed_in": "infrared", "gruneisen_parameter": null, "slope_cm-1_per_GPa": null, "kinetic_energy_and_motion": "O 78%"}, {"frequency_cm-1": 111, "symmetry": "Ag", "allowed_in": "Raman", "gruneisen_parameter": null, "slope_cm-1_per_GPa": null, "kinetic_energy_and_motion": "O 86%"}, {"frequency_cm-1": 118, "symmetry": "B3g", "allowed_in": "Raman", "gruneisen_parameter": -0.3, "slope_cm-1_per_GPa": -0.5, "kinetic_energy_and_motion": "O 49%, Zr 21%, Mo 18%"}, {"frequency_cm-1": 120, "symmetry": "B3u", "allowed_in": "infrared", "gruneisen_parameter": -3.3, "slope_cm-1_per_GPa": -6.1, "kinetic_energy_and_motion": "O 78%"}, {"frequency_cm-1": 125, "symmetry": "Ag", "allowed_in": "Raman", "gruneisen_parameter": null, "slope_cm-1_per_GPa": null, "kinetic_energy_and_motion": "Zr 45%, O 41%"}, {"frequency_cm-1": 126, "symmetry": "B1g", "allowed_in": "Raman", "gruneisen_parameter": -0.6, "slope_cm-1_per_GPa": -1.2, "kinetic_energy_and_motion": "O 43%, Zr 34%, Mo 18%"}, {"frequency_cm-1": 130, "symmetry": "Au", "allowed_in": "neither Raman nor infrared", "gruneisen_parameter": null, "slope_cm-1_per_GPa": null, "kinetic_energy_and_motion": "O 86%; turns PO₄ groups"}, {"frequency_cm-1": 131, "symmetry": "B3u", "allowed_in": "infrared", "gruneisen_parameter": -1.4, "slope_cm-1_per_GPa": -2.9, "kinetic_energy_and_motion": "O 73%"}, {"frequency_cm-1": 133, "symmetry": "B2u", "allowed_in": "infrared", "gruneisen_parameter": null, "slope_cm-1_per_GPa": null, "kinetic_energy_and_motion": "O 93%; turns PO₄ groups"}, {"frequency_cm-1": 135, "symmetry": "B1g", "allowed_in": "Raman", "gruneisen_parameter": -1.8, "slope_cm-1_per_GPa": -3.7, "kinetic_energy_and_motion": "O 63%, Zr 20%"}, {"frequency_cm-1": 136, "symmetry": "Ag", "allowed_in": "Raman", "gruneisen_parameter": -0.8, "slope_cm-1_per_GPa": -1.8, "kinetic_energy_and_motion": "O 59%, Zr 21%, P 15%"}, {"frequency_cm-1": 138, "symmetry": "B2g", "allowed_in": "Raman", "gruneisen_parameter": null, "slope_cm-1_per_GPa": null, "kinetic_energy_and_motion": "O 59%, P 19%; shifts PO₄ groups"}, {"frequency_cm-1": 141, "symmetry": "B3g", "allowed_in": "Raman", "gruneisen_parameter": -1.5, "slope_cm-1_per_GPa": -3.3, "kinetic_energy_and_motion": "O 70%, Zr 20%"}, {"frequency_cm-1": 143, "symmetry": "B3u", "allowed_in": "infrared", "gruneisen_parameter": -1.7, "slope_cm-1_per_GPa": -3.9, "kinetic_energy_and_motion": "O 59%, Zr 19%"}, {"frequency_cm-1": 145, "symmetry": "B2u", "allowed_in": "infrared", "gruneisen_parameter": null, "slope_cm-1_per_GPa": null, "kinetic_energy_and_motion": "O 49%, Zr 30%"}, {"frequency_cm-1": 145, "symmetry": "Au", "allowed_in": "neither Raman nor infrared", "gruneisen_parameter": -0.3, "slope_cm-1_per_GPa": -0.6, "kinetic_energy_and_motion": "O 59%, Zr 31%"}, {"frequency_cm-1": 151, "symmetry": "B2g", "allowed_in": "Raman", "gruneisen_parameter": null, "slope_cm-1_per_GPa": null, "kinetic_energy_and_motion": "O 66%, Zr 19%, P 15%"}, {"frequency_cm-1": 158, "symmetry": "B1g", "allowed_in": "Raman", "gruneisen_parameter": -1.6, "slope_cm-1_per_GPa": -4.0, "kinetic_energy_and_motion": "O 78%"}, {"frequency_cm-1": 158, "symmetry": "Au", "allowed_in": "neither Raman nor infrared", "gruneisen_parameter": 1.1, "slope_cm-1_per_GPa": 2.7, "kinetic_energy_and_motion": "O 70%, P 24%; shifts PO₄ groups"}, {"frequency_cm-1": 161, "symmetry": "Ag", "allowed_in": "Raman", "gruneisen_parameter": 3.2, "slope_cm-1_per_GPa": 8.1, "kinetic_energy_and_motion": "O 66%"}, {"frequency_cm-1": 164, "symmetry": "B2u", "allowed_in": "infrared", "gruneisen_parameter": -1.4, "slope_cm-1_per_GPa": -3.5, "kinetic_energy_and_motion": "O 69%, P 15%"}, {"frequency_cm-1": 164, "symmetry": "B1u", "allowed_in": "infrared", "gruneisen_parameter": -1.2, "slope_cm-1_per_GPa": -3.2, "kinetic_energy_and_motion": "O 94%"}, {"frequency_cm-1": 165, "symmetry": "B3g", "allowed_in": "Raman", "gruneisen_parameter": -1.5, "slope_cm-1_per_GPa": -3.9, "kinetic_energy_and_motion": "O 71%"}, {"frequency_cm-1": 167, "symmetry": "Au", "allowed_in": "neither Raman nor infrared", "gruneisen_parameter": -0.7, "slope_cm-1_per_GPa": -1.9, "kinetic_energy_and_motion": "O 80%"}, {"frequency_cm-1": 171, "symmetry": "B2g", "allowed_in": "Raman", "gruneisen_parameter": null, "slope_cm-1_per_GPa": null, "kinetic_energy_and_motion": "O 95%; turns PO₄ groups"}, {"frequency_cm-1": 178, "symmetry": "B1u", "allowed_in": "infrared", "gruneisen_parameter": -1.22, "slope_cm-1_per_GPa": -3.4, "kinetic_energy_and_motion": "O 81%"}, {"frequency_cm-1": 179, "symmetry": "B3g", "allowed_in": "Raman", "gruneisen_parameter": -0.34, "slope_cm-1_per_GPa": -1.0, "kinetic_energy_and_motion": "O 68%, Mo 16%"}, {"frequency_cm-1": 185, "symmetry": "B3u", "allowed_in": "infrared", "gruneisen_parameter": -0.82, "slope_cm-1_per_GPa": -2.4, "kinetic_energy_and_motion": "O 96%"}, {"frequency_cm-1": 185, "symmetry": "B1u", "allowed_in": "infrared", "gruneisen_parameter": -0.35, "slope_cm-1_per_GPa": -1.0, "kinetic_energy_and_motion": "O 62%, Mo 17%, Zr 16%"}, {"frequency_cm-1": 194, "symmetry": "Ag", "allowed_in": "Raman", "gruneisen_parameter": null, "slope_cm-1_per_GPa": null, "kinetic_energy_and_motion": "O 87%; turns PO₄ groups"}, {"frequency_cm-1": 198, "symmetry": "B3u", "allowed_in": "infrared", "gruneisen_parameter": 0.18, "slope_cm-1_per_GPa": 0.6, "kinetic_energy_and_motion": "O 55%, Zr 30%"}, {"frequency_cm-1": 200, "symmetry": "B1u", "allowed_in": "infrared", "gruneisen_parameter": -0.93, "slope_cm-1_per_GPa": -2.9, "kinetic_energy_and_motion": "O 71%, Zr 23%"}, {"frequency_cm-1": 201, "symmetry": "B3g", "allowed_in": "Raman", "gruneisen_parameter": null, "slope_cm-1_per_GPa": null, "kinetic_energy_and_motion": "O 82%; turns PO₄ groups"}, {"frequency_cm-1": 204, "symmetry": "B2u", "allowed_in": "infrared", "gruneisen_parameter": 0.23, "slope_cm-1_per_GPa": 0.7, "kinetic_energy_and_motion": "O 64%, Zr 23%"}, {"frequency_cm-1": 206, "symmetry": "Au", "allowed_in": "neither Raman nor infrared", "gruneisen_parameter": -0.03, "slope_cm-1_per_GPa": -0.1, "kinetic_energy_and_motion": "O 77%, Zr 17%; turns PO₄ groups"}, {"frequency_cm-1": 206, "symmetry": "B1g", "allowed_in": "Raman", "gruneisen_parameter": 0.22, "slope_cm-1_per_GPa": 0.7, "kinetic_energy_and_motion": "O 59%, Zr 27%"}, {"frequency_cm-1": 208, "symmetry": "B1u", "allowed_in": "infrared", "gruneisen_parameter": 0.07, "slope_cm-1_per_GPa": 0.2, "kinetic_energy_and_motion": "O 81%"}, {"frequency_cm-1": 213, "symmetry": "Ag", "allowed_in": "Raman", "gruneisen_parameter": 0.07, "slope_cm-1_per_GPa": 0.2, "kinetic_energy_and_motion": "O 63%, Mo 19%"}, {"frequency_cm-1": 213, "symmetry": "B2g", "allowed_in": "Raman", "gruneisen_parameter": 0.3, "slope_cm-1_per_GPa": 1.0, "kinetic_energy_and_motion": "O 58%, Mo 24%, Zr 17%"}, {"frequency_cm-1": 216, "symmetry": "B3u", "allowed_in": "infrared", "gruneisen_parameter": null, "slope_cm-1_per_GPa": null, "kinetic_energy_and_motion": "O 84%"}, {"frequency_cm-1": 222, "symmetry": "B2u", "allowed_in": "infrared", "gruneisen_parameter": -0.82, "slope_cm-1_per_GPa": -2.9, "kinetic_energy_and_motion": "O 76%"}, {"frequency_cm-1": 222, "symmetry": "B2g", "allowed_in": "Raman", "gruneisen_parameter": 0.3, "slope_cm-1_per_GPa": 1.1, "kinetic_energy_and_motion": "Zr 75%, O 21%"}, {"frequency_cm-1": 223, "symmetry": "B3u", "allowed_in": "infrared", "gruneisen_parameter": -0.46, "slope_cm-1_per_GPa": -1.6, "kinetic_energy_and_motion": "O 86%"}, {"frequency_cm-1": 225, "symmetry": "B1g", "allowed_in": "Raman", "gruneisen_parameter": -0.45, "slope_cm-1_per_GPa": -1.6, "kinetic_energy_and_motion": "O 50%, Zr 44%"}, {"frequency_cm-1": 227, "symmetry": "Au", "allowed_in": "neither Raman nor infrared", "gruneisen_parameter": -0.26, "slope_cm-1_per_GPa": -0.9, "kinetic_energy_and_motion": "O 62%, Zr 16%, Mo 16%"}, {"frequency_cm-1": 228, "symmetry": "B1u", "allowed_in": "infrared", "gruneisen_parameter": -0.21, "slope_cm-1_per_GPa": -0.8, "kinetic_energy_and_motion": "O 52%, Zr 40%"}, {"frequency_cm-1": 236, "symmetry": "B3g", "allowed_in": "Raman", "gruneisen_parameter": 0.74, "slope_cm-1_per_GPa": 2.7, "kinetic_energy_and_motion": "Zr 60%, O 38%"}, {"frequency_cm-1": 238, "symmetry": "B3u", "allowed_in": "infrared", "gruneisen_parameter": 0.06, "slope_cm-1_per_GPa": 0.2, "kinetic_energy_and_motion": "Zr 47%, O 45%"}, {"frequency_cm-1": 239, "symmetry": "B2u", "allowed_in": "infrared", "gruneisen_parameter": 0.2, "slope_cm-1_per_GPa": 0.7, "kinetic_energy_and_motion": "O 52%, Zr 44%"}, {"frequency_cm-1": 249, "symmetry": "Ag", "allowed_in": "Raman", "gruneisen_parameter": 0.02, "slope_cm-1_per_GPa": 0.1, "kinetic_energy_and_motion": "Zr 61%, O 37%"}, {"frequency_cm-1": 253, "symmetry": "B1g", "allowed_in": "Raman", "gruneisen_parameter": -0.01, "slope_cm-1_per_GPa": 0.0, "kinetic_energy_and_motion": "O 63%, Mo 21%"}, {"frequency_cm-1": 257, "symmetry": "B3g", "allowed_in": "Raman", "gruneisen_parameter": -0.01, "slope_cm-1_per_GPa": 0.0, "kinetic_energy_and_motion": "O 53%, Mo 23%, Zr 19%"}, {"frequency_cm-1": 264, "symmetry": "Au", "allowed_in": "neither Raman nor infrared", "gruneisen_parameter": 0.64, "slope_cm-1_per_GPa": 2.7, "kinetic_energy_and_motion": "O 54%, Zr 42%"}, {"frequency_cm-1": 266, "symmetry": "B2g", "allowed_in": "Raman", "gruneisen_parameter": 1.14, "slope_cm-1_per_GPa": 4.7, "kinetic_energy_and_motion": "Zr 55%, O 41%"}, {"frequency_cm-1": 273, "symmetry": "B2u", "allowed_in": "infrared", "gruneisen_parameter": 0.2, "slope_cm-1_per_GPa": 0.8, "kinetic_energy_and_motion": "O 64%, Zr 28%"}, {"frequency_cm-1": 273, "symmetry": "B1g", "allowed_in": "Raman", "gruneisen_parameter": 0.07, "slope_cm-1_per_GPa": 0.3, "kinetic_energy_and_motion": "O 77%; shifts PO₄ groups"}, {"frequency_cm-1": 276, "symmetry": "B1u", "allowed_in": "infrared", "gruneisen_parameter": 0.8, "slope_cm-1_per_GPa": 3.5, "kinetic_energy_and_motion": "O 77%, Zr 19%"}, {"frequency_cm-1": 280, "symmetry": "B1g", "allowed_in": "Raman", "gruneisen_parameter": 1.07, "slope_cm-1_per_GPa": 4.7, "kinetic_energy_and_motion": "Zr 54%, O 44%"}, {"frequency_cm-1": 284, "symmetry": "B2u", "allowed_in": "infrared", "gruneisen_parameter": 0.27, "slope_cm-1_per_GPa": 1.2, "kinetic_energy_and_motion": "O 79%"}, {"frequency_cm-1": 285, "symmetry": "B3u", "allowed_in": "infrared", "gruneisen_parameter": 0.5, "slope_cm-1_per_GPa": 2.2, "kinetic_energy_and_motion": "O 61%, Zr 32%"}, {"frequency_cm-1": 291, "symmetry": "B3g", "allowed_in": "Raman", "gruneisen_parameter": 0.56, "slope_cm-1_per_GPa": 2.6, "kinetic_energy_and_motion": "O 61%, Zr 35%"}, {"frequency_cm-1": 291, "symmetry": "Au", "allowed_in": "neither Raman nor infrared", "gruneisen_parameter": 0.89, "slope_cm-1_per_GPa": 4.1, "kinetic_energy_and_motion": "O 67%, Zr 30%"}, {"frequency_cm-1": 295, "symmetry": "Ag", "allowed_in": "Raman", "gruneisen_parameter": 0.02, "slope_cm-1_per_GPa": 0.1, "kinetic_energy_and_motion": "O 77%"}, {"frequency_cm-1": 298, "symmetry": "B3u", "allowed_in": "infrared", "gruneisen_parameter": 0.18, "slope_cm-1_per_GPa": 0.8, "kinetic_energy_and_motion": "O 69%, Mo 17%"}, {"frequency_cm-1": 298, "symmetry": "B1u", "allowed_in": "infrared", "gruneisen_parameter": 0.05, "slope_cm-1_per_GPa": 0.2, "kinetic_energy_and_motion": "O 71%, Mo 19%"}, {"frequency_cm-1": 300, "symmetry": "Ag", "allowed_in": "Raman", "gruneisen_parameter": 0.45, "slope_cm-1_per_GPa": 2.1, "kinetic_energy_and_motion": "O 67%, Zr 25%"}, {"frequency_cm-1": 300, "symmetry": "B2g", "allowed_in": "Raman", "gruneisen_parameter": -0.43, "slope_cm-1_per_GPa": -2.0, "kinetic_energy_and_motion": "O 82%"}, {"frequency_cm-1": 306, "symmetry": "B1u", "allowed_in": "infrared", "gruneisen_parameter": 0.26, "slope_cm-1_per_GPa": 1.3, "kinetic_energy_and_motion": "O 52%, Zr 35%"}, {"frequency_cm-1": 306, "symmetry": "Au", "allowed_in": "neither Raman nor infrared", "gruneisen_parameter": 0.21, "slope_cm-1_per_GPa": 1.0, "kinetic_energy_and_motion": "O 73%, Zr 25%"}, {"frequency_cm-1": 306, "symmetry": "B2u", "allowed_in": "infrared", "gruneisen_parameter": 1.38, "slope_cm-1_per_GPa": 6.6, "kinetic_energy_and_motion": "O 63%, Zr 36%"}, {"frequency_cm-1": 308, "symmetry": "B3g", "allowed_in": "Raman", "gruneisen_parameter": 0.77, "slope_cm-1_per_GPa": 3.7, "kinetic_energy_and_motion": "O 75%, Zr 17%"}, {"frequency_cm-1": 308, "symmetry": "B1g", "allowed_in": "Raman", "gruneisen_parameter": 1.2, "slope_cm-1_per_GPa": 5.8, "kinetic_energy_and_motion": "O 71%, Zr 20%"}, {"frequency_cm-1": 311, "symmetry": "B2g", "allowed_in": "Raman", "gruneisen_parameter": 0.29, "slope_cm-1_per_GPa": 1.4, "kinetic_energy_and_motion": "O 73%, P 20%; shifts PO₄ groups"}, {"frequency_cm-1": 315, "symmetry": "Ag", "allowed_in": "Raman", "gruneisen_parameter": 0.77, "slope_cm-1_per_GPa": 3.8, "kinetic_energy_and_motion": "O 77%, Zr 18%"}, {"frequency_cm-1": 317, "symmetry": "B3u", "allowed_in": "infrared", "gruneisen_parameter": 1.25, "slope_cm-1_per_GPa": 6.2, "kinetic_energy_and_motion": "O 75%, Zr 19%"}, {"frequency_cm-1": 319, "symmetry": "Au", "allowed_in": "neither Raman nor infrared", "gruneisen_parameter": 0.71, "slope_cm-1_per_GPa": 3.6, "kinetic_energy_and_motion": "O 80%"}, {"frequency_cm-1": 319, "symmetry": "B1u", "allowed_in": "infrared", "gruneisen_parameter": 0.9, "slope_cm-1_per_GPa": 4.5, "kinetic_energy_and_motion": "O 72%, Zr 23%"}, {"frequency_cm-1": 325, "symmetry": "B2u", "allowed_in": "infrared", "gruneisen_parameter": 0.1, "slope_cm-1_per_GPa": 0.5, "kinetic_energy_and_motion": "O 84%"}, {"frequency_cm-1": 330, "symmetry": "Au", "allowed_in": "neither Raman nor infrared", "gruneisen_parameter": -0.17, "slope_cm-1_per_GPa": -0.9, "kinetic_energy_and_motion": "O 80%, Mo 18%"}, {"frequency_cm-1": 331, "symmetry": "B3g", "allowed_in": "Raman", "gruneisen_parameter": 0.0, "slope_cm-1_per_GPa": 0.0, "kinetic_energy_and_motion": "O 83%"}, {"frequency_cm-1": 333, "symmetry": "B2g", "allowed_in": "Raman", "gruneisen_parameter": 0.56, "slope_cm-1_per_GPa": 2.9, "kinetic_energy_and_motion": "O 79%, Zr 15%"}, {"frequency_cm-1": 336, "symmetry": "B2u", "allowed_in": "infrared", "gruneisen_parameter": -0.16, "slope_cm-1_per_GPa": -0.8, "kinetic_energy_and_motion": "O 79%, Mo 16%"}, {"frequency_cm-1": 339, "symmetry": "B2g", "allowed_in": "Raman", "gruneisen_parameter": 0.04, "slope_cm-1_per_GPa": 0.2, "kinetic_energy_and_motion": "O 92%"}, {"frequency_cm-1": 340, "symmetry": "Ag", "allowed_in": "Raman", "gruneisen_parameter": -0.1, "slope_cm-1_per_GPa": -0.5, "kinetic_energy_and_motion": "O 94%"}, {"frequency_cm-1": 340, "symmetry": "B1g", "allowed_in": "Raman", "gruneisen_parameter": 0.0, "slope_cm-1_per_GPa": 0.0, "kinetic_energy_and_motion": "O 80%"}, {"frequency_cm-1": 343, "symmetry": "B2u", "allowed_in": "infrared", "gruneisen_parameter": 0.24, "slope_cm-1_per_GPa": 1.3, "kinetic_energy_and_motion": "O 83%"}, {"frequency_cm-1": 347, "symmetry": "Au", "allowed_in": "neither Raman nor infrared", "gruneisen_parameter": 0.28, "slope_cm-1_per_GPa": 1.5, "kinetic_energy_and_motion": "O 93%"}, {"frequency_cm-1": 349, "symmetry": "Ag", "allowed_in": "Raman", "gruneisen_parameter": 0.14, "slope_cm-1_per_GPa": 0.8, "kinetic_energy_and_motion": "O 94%"}, {"frequency_cm-1": 353, "symmetry": "B1g", "allowed_in": "Raman", "gruneisen_parameter": 0.17, "slope_cm-1_per_GPa": 0.9, "kinetic_energy_and_motion": "O 81%, Mo 16%"}, {"frequency_cm-1": 355, "symmetry": "B3g", "allowed_in": "Raman", "gruneisen_parameter": 0.24, "slope_cm-1_per_GPa": 1.4, "kinetic_energy_and_motion": "O 80%, Mo 16%"}, {"frequency_cm-1": 365, "symmetry": "B2g", "allowed_in": "Raman", "gruneisen_parameter": 0.29, "slope_cm-1_per_GPa": 1.6, "kinetic_energy_and_motion": "O 78%, Zr 21%"}, {"frequency_cm-1": 365, "symmetry": "B1u", "allowed_in": "infrared", "gruneisen_parameter": 0.05, "slope_cm-1_per_GPa": 0.3, "kinetic_energy_and_motion": "O 80%, Mo 15%"}, {"frequency_cm-1": 371, "symmetry": "B3u", "allowed_in": "infrared", "gruneisen_parameter": 0.19, "slope_cm-1_per_GPa": 1.1, "kinetic_energy_and_motion": "O 76%, Mo 18%"}, {"frequency_cm-1": 379, "symmetry": "B1u", "allowed_in": "infrared", "gruneisen_parameter": 0.14, "slope_cm-1_per_GPa": 0.8, "kinetic_energy_and_motion": "O 94%; bends PO₄ groups"}, {"frequency_cm-1": 386, "symmetry": "B3u", "allowed_in": "infrared", "gruneisen_parameter": 0.09, "slope_cm-1_per_GPa": 0.5, "kinetic_energy_and_motion": "O 96%; bends PO₄ groups"}, {"frequency_cm-1": 394, "symmetry": "Au", "allowed_in": "neither Raman nor infrared", "gruneisen_parameter": 0.34, "slope_cm-1_per_GPa": 2.1, "kinetic_energy_and_motion": "O 96%; bends PO₄ groups"}, {"frequency_cm-1": 403, "symmetry": "Ag", "allowed_in": "Raman", "gruneisen_parameter": 0.46, "slope_cm-1_per_GPa": 2.9, "kinetic_energy_and_motion": "O 98%; bends PO₄ groups"}, {"frequency_cm-1": 405, "symmetry": "B2u", "allowed_in": "infrared", "gruneisen_parameter": 0.43, "slope_cm-1_per_GPa": 2.8, "kinetic_energy_and_motion": "O 91%; bends PO₄ groups"}, {"frequency_cm-1": 409, "symmetry": "B3u", "allowed_in": "infrared", "gruneisen_parameter": 0.53, "slope_cm-1_per_GPa": 3.4, "kinetic_energy_and_motion": "O 97%; bends PO₄ groups"}, {"frequency_cm-1": 412, "symmetry": "B2g", "allowed_in": "Raman", "gruneisen_parameter": 0.81, "slope_cm-1_per_GPa": 5.2, "kinetic_energy_and_motion": "O 92%; bends PO₄ groups"}, {"frequency_cm-1": 413, "symmetry": "B1g", "allowed_in": "Raman", "gruneisen_parameter": 0.32, "slope_cm-1_per_GPa": 2.1, "kinetic_energy_and_motion": "O 99%; bends PO₄ groups"}, {"frequency_cm-1": 413, "symmetry": "B3g", "allowed_in": "Raman", "gruneisen_parameter": 0.54, "slope_cm-1_per_GPa": 3.5, "kinetic_energy_and_motion": "O 96%; bends PO₄ groups"}, {"frequency_cm-1": 418, "symmetry": "B1u", "allowed_in": "infrared", "gruneisen_parameter": 0.65, "slope_cm-1_per_GPa": 4.2, "kinetic_energy_and_motion": "O 87%; bends PO₄ groups"}, {"frequency_cm-1": 418, "symmetry": "B2u", "allowed_in": "infrared", "gruneisen_parameter": 0.65, "slope_cm-1_per_GPa": 4.2, "kinetic_energy_and_motion": "O 92%; bends PO₄ groups"}, {"frequency_cm-1": 419, "symmetry": "B3g", "allowed_in": "Raman", "gruneisen_parameter": 0.44, "slope_cm-1_per_GPa": 2.9, "kinetic_energy_and_motion": "O 98%; bends PO₄ groups"}, {"frequency_cm-1": 420, "symmetry": "Au", "allowed_in": "neither Raman nor infrared", "gruneisen_parameter": 0.43, "slope_cm-1_per_GPa": 2.8, "kinetic_energy_and_motion": "O 96%; bends PO₄ groups"}, {"frequency_cm-1": 422, "symmetry": "Ag", "allowed_in": "Raman", "gruneisen_parameter": 0.47, "slope_cm-1_per_GPa": 3.1, "kinetic_energy_and_motion": "O 96%; bends PO₄ groups"}, {"frequency_cm-1": 423, "symmetry": "B1g", "allowed_in": "Raman", "gruneisen_parameter": 0.63, "slope_cm-1_per_GPa": 4.2, "kinetic_energy_and_motion": "O 92%; bends PO₄ groups"}, {"frequency_cm-1": 425, "symmetry": "B2g", "allowed_in": "Raman", "gruneisen_parameter": 0.3, "slope_cm-1_per_GPa": 2.0, "kinetic_energy_and_motion": "O 98%; bends PO₄ groups"}, {"frequency_cm-1": 568, "symmetry": "B1g", "allowed_in": "Raman", "gruneisen_parameter": 0.23, "slope_cm-1_per_GPa": 2.0, "kinetic_energy_and_motion": "O 55%, P 43%; bends PO₄ groups"}, {"frequency_cm-1": 571, "symmetry": "B1u", "allowed_in": "infrared", "gruneisen_parameter": 0.12, "slope_cm-1_per_GPa": 1.1, "kinetic_energy_and_motion": "O 53%, P 43%; bends PO₄ groups"}, {"frequency_cm-1": 571, "symmetry": "B3g", "allowed_in": "Raman", "gruneisen_parameter": 0.09, "slope_cm-1_per_GPa": 0.8, "kinetic_energy_and_motion": "O 55%, P 40%; bends PO₄ groups"}, {"frequency_cm-1": 573, "symmetry": "Au", "allowed_in": "neither Raman nor infrared", "gruneisen_parameter": 0.09, "slope_cm-1_per_GPa": 0.8, "kinetic_energy_and_motion": "O 57%, P 39%; bends PO₄ groups"}, {"frequency_cm-1": 573, "symmetry": "B1u", "allowed_in": "infrared", "gruneisen_parameter": 0.33, "slope_cm-1_per_GPa": 3.0, "kinetic_energy_and_motion": "O 57%, P 41%; bends PO₄ groups"}, {"frequency_cm-1": 574, "symmetry": "B3u", "allowed_in": "infrared", "gruneisen_parameter": 0.16, "slope_cm-1_per_GPa": 1.4, "kinetic_energy_and_motion": "O 55%, P 39%; bends PO₄ groups"}, {"frequency_cm-1": 575, "symmetry": "B2g", "allowed_in": "Raman", "gruneisen_parameter": 0.17, "slope_cm-1_per_GPa": 1.6, "kinetic_energy_and_motion": "O 58%, P 40%; bends PO₄ groups"}, {"frequency_cm-1": 575, "symmetry": "B2u", "allowed_in": "infrared", "gruneisen_parameter": 0.09, "slope_cm-1_per_GPa": 0.8, "kinetic_energy_and_motion": "O 55%, P 41%; bends PO₄ groups"}, {"frequency_cm-1": 577, "symmetry": "Ag", "allowed_in": "Raman", "gruneisen_parameter": 0.13, "slope_cm-1_per_GPa": 1.2, "kinetic_energy_and_motion": "O 55%, P 39%; bends PO₄ groups"}, {"frequency_cm-1": 578, "symmetry": "B3u", "allowed_in": "infrared", "gruneisen_parameter": 0.39, "slope_cm-1_per_GPa": 3.5, "kinetic_energy_and_motion": "O 55%, P 38%; bends PO₄ groups"}, {"frequency_cm-1": 579, "symmetry": "B1g", "allowed_in": "Raman", "gruneisen_parameter": 0.17, "slope_cm-1_per_GPa": 1.6, "kinetic_energy_and_motion": "O 58%, P 39%; bends PO₄ groups"}, {"frequency_cm-1": 581, "symmetry": "B2u", "allowed_in": "infrared", "gruneisen_parameter": 0.34, "slope_cm-1_per_GPa": 3.1, "kinetic_energy_and_motion": "O 60%, P 40%; bends PO₄ groups"}, {"frequency_cm-1": 585, "symmetry": "B3g", "allowed_in": "Raman", "gruneisen_parameter": 0.34, "slope_cm-1_per_GPa": 3.1, "kinetic_energy_and_motion": "O 56%, P 36%; bends PO₄ groups"}, {"frequency_cm-1": 589, "symmetry": "B2g", "allowed_in": "Raman", "gruneisen_parameter": 0.27, "slope_cm-1_per_GPa": 2.5, "kinetic_energy_and_motion": "O 62%, P 34%; bends PO₄ groups"}, {"frequency_cm-1": 596, "symmetry": "Au", "allowed_in": "neither Raman nor infrared", "gruneisen_parameter": 0.43, "slope_cm-1_per_GPa": 4.0, "kinetic_energy_and_motion": "O 59%, P 33%; bends PO₄ groups"}, {"frequency_cm-1": 600, "symmetry": "Ag", "allowed_in": "Raman", "gruneisen_parameter": 0.34, "slope_cm-1_per_GPa": 3.2, "kinetic_energy_and_motion": "O 59%, P 32%; bends PO₄ groups"}, {"frequency_cm-1": 625, "symmetry": "Ag", "allowed_in": "Raman", "gruneisen_parameter": 0.56, "slope_cm-1_per_GPa": 5.5, "kinetic_energy_and_motion": "O 64%, P 33%; bends PO₄ groups"}, {"frequency_cm-1": 629, "symmetry": "B3u", "allowed_in": "infrared", "gruneisen_parameter": 0.55, "slope_cm-1_per_GPa": 5.4, "kinetic_energy_and_motion": "O 63%, P 35%; bends PO₄ groups"}, {"frequency_cm-1": 630, "symmetry": "B1u", "allowed_in": "infrared", "gruneisen_parameter": 0.56, "slope_cm-1_per_GPa": 5.5, "kinetic_energy_and_motion": "O 63%, P 32%; bends PO₄ groups"}, {"frequency_cm-1": 632, "symmetry": "B3g", "allowed_in": "Raman", "gruneisen_parameter": 0.61, "slope_cm-1_per_GPa": 6.0, "kinetic_energy_and_motion": "O 65%, P 32%; bends PO₄ groups"}, {"frequency_cm-1": 635, "symmetry": "Au", "allowed_in": "neither Raman nor infrared", "gruneisen_parameter": 0.53, "slope_cm-1_per_GPa": 5.2, "kinetic_energy_and_motion": "O 63%, P 33%; bends PO₄ groups"}, {"frequency_cm-1": 638, "symmetry": "B1g", "allowed_in": "Raman", "gruneisen_parameter": 0.61, "slope_cm-1_per_GPa": 6.1, "kinetic_energy_and_motion": "O 65%, P 29%; bends PO₄ groups"}, {"frequency_cm-1": 642, "symmetry": "B2u", "allowed_in": "infrared", "gruneisen_parameter": 0.62, "slope_cm-1_per_GPa": 6.3, "kinetic_energy_and_motion": "O 66%, P 28%; bends PO₄ groups"}, {"frequency_cm-1": 651, "symmetry": "B2g", "allowed_in": "Raman", "gruneisen_parameter": 0.75, "slope_cm-1_per_GPa": 7.6, "kinetic_energy_and_motion": "O 64%, P 29%; bends PO₄ groups"}, {"frequency_cm-1": 817, "symmetry": "B1g", "allowed_in": "Raman", "gruneisen_parameter": 0.39, "slope_cm-1_per_GPa": 5.0, "kinetic_energy_and_motion": "O 79%, Mo 20%; stretches Mo–O"}, {"frequency_cm-1": 819, "symmetry": "B3g", "allowed_in": "Raman", "gruneisen_parameter": 0.39, "slope_cm-1_per_GPa": 5.0, "kinetic_energy_and_motion": "O 79%, Mo 20%; stretches Mo–O"}, {"frequency_cm-1": 821, "symmetry": "B1u", "allowed_in": "infrared", "gruneisen_parameter": 0.38, "slope_cm-1_per_GPa": 4.9, "kinetic_energy_and_motion": "O 79%, Mo 20%; stretches Mo–O"}, {"frequency_cm-1": 822, "symmetry": "Ag", "allowed_in": "Raman", "gruneisen_parameter": 0.37, "slope_cm-1_per_GPa": 4.7, "kinetic_energy_and_motion": "O 79%, Mo 21%; stretches Mo–O"}, {"frequency_cm-1": 823, "symmetry": "B3u", "allowed_in": "infrared", "gruneisen_parameter": 0.38, "slope_cm-1_per_GPa": 4.9, "kinetic_energy_and_motion": "O 79%, Mo 20%; stretches Mo–O"}, {"frequency_cm-1": 824, "symmetry": "B2g", "allowed_in": "Raman", "gruneisen_parameter": 0.37, "slope_cm-1_per_GPa": 4.8, "kinetic_energy_and_motion": "O 79%, Mo 20%; stretches Mo–O"}, {"frequency_cm-1": 863, "symmetry": "B2u", "allowed_in": "infrared", "gruneisen_parameter": 0.42, "slope_cm-1_per_GPa": 5.7, "kinetic_energy_and_motion": "O 78%, Mo 17%; stretches Mo–O"}, {"frequency_cm-1": 864, "symmetry": "B3u", "allowed_in": "infrared", "gruneisen_parameter": 0.42, "slope_cm-1_per_GPa": 5.7, "kinetic_energy_and_motion": "O 78%, Mo 17%; stretches Mo–O"}, {"frequency_cm-1": 864, "symmetry": "B1g", "allowed_in": "Raman", "gruneisen_parameter": 0.42, "slope_cm-1_per_GPa": 5.7, "kinetic_energy_and_motion": "O 78%, Mo 17%; stretches Mo–O"}, {"frequency_cm-1": 870, "symmetry": "B3g", "allowed_in": "Raman", "gruneisen_parameter": 0.43, "slope_cm-1_per_GPa": 5.8, "kinetic_energy_and_motion": "O 77%, Mo 16%; stretches Mo–O"}, {"frequency_cm-1": 870, "symmetry": "Au", "allowed_in": "neither Raman nor infrared", "gruneisen_parameter": 0.42, "slope_cm-1_per_GPa": 5.7, "kinetic_energy_and_motion": "O 78%, Mo 17%; stretches Mo–O"}, {"frequency_cm-1": 874, "symmetry": "B1u", "allowed_in": "infrared", "gruneisen_parameter": 0.39, "slope_cm-1_per_GPa": 5.4, "kinetic_energy_and_motion": "O 79%, Mo 16%; stretches Mo–O"}, {"frequency_cm-1": 981, "symmetry": "Au", "allowed_in": "neither Raman nor infrared", "gruneisen_parameter": 0.34, "slope_cm-1_per_GPa": 5.2, "kinetic_energy_and_motion": "O 98%; stretches Mo–O"}, {"frequency_cm-1": 981, "symmetry": "B2u", "allowed_in": "infrared", "gruneisen_parameter": 0.34, "slope_cm-1_per_GPa": 5.2, "kinetic_energy_and_motion": "O 98%; stretches Mo–O"}, {"frequency_cm-1": 986, "symmetry": "B2g", "allowed_in": "Raman", "gruneisen_parameter": 0.36, "slope_cm-1_per_GPa": 5.6, "kinetic_energy_and_motion": "O 94%; stretches Mo–O"}, {"frequency_cm-1": 986, "symmetry": "Ag", "allowed_in": "Raman", "gruneisen_parameter": 0.39, "slope_cm-1_per_GPa": 6.0, "kinetic_energy_and_motion": "O 93%; stretches Mo–O"}, {"frequency_cm-1": 999, "symmetry": "B1u", "allowed_in": "infrared", "gruneisen_parameter": 0.64, "slope_cm-1_per_GPa": 10.0, "kinetic_energy_and_motion": "O 63%, P 37%; stretches P–O antisymmetrically"}, {"frequency_cm-1": 999, "symmetry": "Ag", "allowed_in": "Raman", "gruneisen_parameter": 0.62, "slope_cm-1_per_GPa": 9.8, "kinetic_energy_and_motion": "O 65%, P 35%; stretches P–O antisymmetrically"}, {"frequency_cm-1": 1001, "symmetry": "B3u", "allowed_in": "infrared", "gruneisen_parameter": 0.62, "slope_cm-1_per_GPa": 9.8, "kinetic_energy_and_motion": "O 63%, P 36%; stretches P–O antisymmetrically"}, {"frequency_cm-1": 1003, "symmetry": "B2g", "allowed_in": "Raman", "gruneisen_parameter": 0.65, "slope_cm-1_per_GPa": 10.2, "kinetic_energy_and_motion": "O 64%, P 35%; stretches P–O antisymmetrically"}, {"frequency_cm-1": 1004, "symmetry": "Au", "allowed_in": "neither Raman nor infrared", "gruneisen_parameter": 0.62, "slope_cm-1_per_GPa": 9.8, "kinetic_energy_and_motion": "O 64%, P 36%; stretches P–O antisymmetrically"}, {"frequency_cm-1": 1005, "symmetry": "B1g", "allowed_in": "Raman", "gruneisen_parameter": 0.68, "slope_cm-1_per_GPa": 10.7, "kinetic_energy_and_motion": "O 61%, P 39%; stretches P–O antisymmetrically"}, {"frequency_cm-1": 1006, "symmetry": "B1u", "allowed_in": "infrared", "gruneisen_parameter": 0.76, "slope_cm-1_per_GPa": 12.0, "kinetic_energy_and_motion": "O 63%, P 37%; stretches P–O antisymmetrically"}, {"frequency_cm-1": 1008, "symmetry": "B3g", "allowed_in": "Raman", "gruneisen_parameter": 0.74, "slope_cm-1_per_GPa": 11.7, "kinetic_energy_and_motion": "O 62%, P 38%; stretches P–O antisymmetrically"}, {"frequency_cm-1": 1008, "symmetry": "B2u", "allowed_in": "infrared", "gruneisen_parameter": 0.67, "slope_cm-1_per_GPa": 10.6, "kinetic_energy_and_motion": "O 64%, P 36%; stretches P–O antisymmetrically"}, {"frequency_cm-1": 1009, "symmetry": "Ag", "allowed_in": "Raman", "gruneisen_parameter": 0.69, "slope_cm-1_per_GPa": 11.0, "kinetic_energy_and_motion": "O 66%, P 34%; stretches P–O antisymmetrically"}, {"frequency_cm-1": 1017, "symmetry": "B2u", "allowed_in": "infrared", "gruneisen_parameter": 0.62, "slope_cm-1_per_GPa": 9.9, "kinetic_energy_and_motion": "O 64%, P 36%; stretches P–O antisymmetrically"}, {"frequency_cm-1": 1017, "symmetry": "B3u", "allowed_in": "infrared", "gruneisen_parameter": 0.51, "slope_cm-1_per_GPa": 8.2, "kinetic_energy_and_motion": "O 62%, P 38%; stretches P–O antisymmetrically"}, {"frequency_cm-1": 1023, "symmetry": "Au", "allowed_in": "neither Raman nor infrared", "gruneisen_parameter": 0.49, "slope_cm-1_per_GPa": 7.9, "kinetic_energy_and_motion": "O 62%, P 38%; stretches P–O antisymmetrically"}, {"frequency_cm-1": 1025, "symmetry": "B3g", "allowed_in": "Raman", "gruneisen_parameter": 0.52, "slope_cm-1_per_GPa": 8.4, "kinetic_energy_and_motion": "O 64%, P 36%; stretches P–O antisymmetrically"}, {"frequency_cm-1": 1025, "symmetry": "B1g", "allowed_in": "Raman", "gruneisen_parameter": 0.64, "slope_cm-1_per_GPa": 10.3, "kinetic_energy_and_motion": "O 63%, P 37%; stretches P–O antisymmetrically"}, {"frequency_cm-1": 1033, "symmetry": "Ag", "allowed_in": "Raman", "gruneisen_parameter": 0.52, "slope_cm-1_per_GPa": 8.5, "kinetic_energy_and_motion": "O 62%, P 38%; stretches P–O antisymmetrically"}, {"frequency_cm-1": 1033, "symmetry": "B2g", "allowed_in": "Raman", "gruneisen_parameter": 0.6, "slope_cm-1_per_GPa": 9.7, "kinetic_energy_and_motion": "O 65%, P 35%; stretches P–O antisymmetrically"}, {"frequency_cm-1": 1066, "symmetry": "B1g", "allowed_in": "Raman", "gruneisen_parameter": null, "slope_cm-1_per_GPa": null, "kinetic_energy_and_motion": "O 98%; stretches P–O symmetrically"}, {"frequency_cm-1": 1067, "symmetry": "B3g", "allowed_in": "Raman", "gruneisen_parameter": null, "slope_cm-1_per_GPa": null, "kinetic_energy_and_motion": "O 94%; stretches P–O"}, {"frequency_cm-1": 1070, "symmetry": "B3u", "allowed_in": "infrared", "gruneisen_parameter": 0.38, "slope_cm-1_per_GPa": 6.3, "kinetic_energy_and_motion": "O 97%; stretches P–O symmetrically"}, {"frequency_cm-1": 1072, "symmetry": "Au", "allowed_in": "neither Raman nor infrared", "gruneisen_parameter": 0.39, "slope_cm-1_per_GPa": 6.6, "kinetic_energy_and_motion": "O 97%; stretches P–O symmetrically"}, {"frequency_cm-1": 1074, "symmetry": "B2u", "allowed_in": "infrared", "gruneisen_parameter": null, "slope_cm-1_per_GPa": null, "kinetic_energy_and_motion": "O 97%; stretches P–O symmetrically"}, {"frequency_cm-1": 1074, "symmetry": "B1u", "allowed_in": "infrared", "gruneisen_parameter": 0.37, "slope_cm-1_per_GPa": 6.3, "kinetic_energy_and_motion": "O 98%; stretches P–O symmetrically"}, {"frequency_cm-1": 1075, "symmetry": "B2g", "allowed_in": "Raman", "gruneisen_parameter": null, "slope_cm-1_per_GPa": null, "kinetic_energy_and_motion": "O 97%; stretches P–O symmetrically"}, {"frequency_cm-1": 1090, "symmetry": "Ag", "allowed_in": "Raman", "gruneisen_parameter": null, "slope_cm-1_per_GPa": null, "kinetic_energy_and_motion": "O 98%; stretches P–O symmetrically"}, {"frequency_cm-1": 1163, "symmetry": "B3g", "allowed_in": "Raman", "gruneisen_parameter": 0.4, "slope_cm-1_per_GPa": 7.2, "kinetic_energy_and_motion": "O 71%, P 28%; stretches P–O antisymmetrically"}, {"frequency_cm-1": 1171, "symmetry": "Au", "allowed_in": "neither Raman nor infrared", "gruneisen_parameter": 0.48, "slope_cm-1_per_GPa": 8.8, "kinetic_energy_and_motion": "O 69%, P 30%; stretches P–O antisymmetrically"}, {"frequency_cm-1": 1172, "symmetry": "B3u", "allowed_in": "infrared", "gruneisen_parameter": 0.45, "slope_cm-1_per_GPa": 8.3, "kinetic_energy_and_motion": "O 70%, P 29%; stretches P–O antisymmetrically"}, {"frequency_cm-1": 1174, "symmetry": "B2g", "allowed_in": "Raman", "gruneisen_parameter": null, "slope_cm-1_per_GPa": null, "kinetic_energy_and_motion": "O 67%, P 33%; stretches P–O antisymmetrically"}, {"frequency_cm-1": 1181, "symmetry": "B1g", "allowed_in": "Raman", "gruneisen_parameter": 0.35, "slope_cm-1_per_GPa": 6.5, "kinetic_energy_and_motion": "O 69%, P 30%; stretches P–O antisymmetrically"}, {"frequency_cm-1": 1189, "symmetry": "B2u", "allowed_in": "infrared", "gruneisen_parameter": 0.39, "slope_cm-1_per_GPa": 7.3, "kinetic_energy_and_motion": "O 68%, P 31%; stretches P–O antisymmetrically"}, {"frequency_cm-1": 1189, "symmetry": "B1u", "allowed_in": "infrared", "gruneisen_parameter": 0.38, "slope_cm-1_per_GPa": 7.0, "kinetic_energy_and_motion": "O 69%, P 29%; stretches P–O antisymmetrically"}], "bulk_modulus_GPa": 64, "percent_change_of_axes_for_1_percent_of_volume": {"a": 0.6, "b": 0.24, "c": 0.16}}, "structure": {"cell": {"a": 12.383, "b": 9.231, "c": 9.392}, "sites": [["Zr", "8d", 0.1301, 0.2263, 0.0473], ["Mo", "4c", 0, 0.5377, 0.25], ["P", "8d", 0.1436, 0.1164, 0.3942], ["O", "8d", 0.0284, 0.1699, 0.4173], ["O", "8d", 0.0693, 0.3514, 0.8723], ["O", "8d", 0.0935, 0.4263, 0.1609], ["O", "8d", 0.1514, 0.0457, 0.9278], ["O", "8d", 0.1762, 0.141, 0.2382], ["O", "8d", 0.2202, 0.1992, 0.493]], "relaxed_in": "r²SCAN", "starting_structure": "a calculated one from the Materials Project"}, "ground_state": {"method": "r²SCAN", "program": "dft", "energy_above_hull_meV_per_atom": 0, "magnetic_order": "none"}, "notes_on_the_results": {"notes": ["The lines at 66, 66, 71, 73, 80, 86, 106, 111, 125, 130, 133, 138, 145, 151, 171, 194, 201, 216, 1066, 1067, 1074, 1075, 1090 and 1174 cm⁻¹ move too unevenly on the two sides to have a single slope. Squeezing and stretching give Grüneisen parameters of −2.68 and −6.45 at 66 cm⁻¹; −3.14 and −6.10 at 66 cm⁻¹; −1.38 and −3.92 at 71 cm⁻¹; 2.61 and −2.39 at 73 cm⁻¹; −2.51 and −4.44 at 80 cm⁻¹; −2.62 and −6.66 at 86 cm⁻¹; 2.93 and −2.52 at 106 cm⁻¹; −0.55 and −2.82 at 111 cm⁻¹; 0.18 and −1.09 at 125 cm⁻¹; 0.82 and −2.12 at 130 cm⁻¹; −0.28 and −1.85 at 133 cm⁻¹; 0.45 and −0.76 at 138 cm⁻¹; 1.09 and −0.21 at 145 cm⁻¹; 1.63 and −0.46 at 151 cm⁻¹; −1.00 and −1.95 at 171 cm⁻¹; 0.24 and −0.65 at 194 cm⁻¹; 0.90 and −0.65 at 201 cm⁻¹; 0.91 and −0.01 at 216 cm⁻¹; 0.26 and 0.46 at 1066 cm⁻¹; 0.24 and 0.42 at 1067 cm⁻¹; 0.27 and 0.45 at 1074 cm⁻¹; 0.27 and 0.46 at 1075 cm⁻¹; 0.27 and 0.46 at 1090 cm⁻¹; 0.20 and 0.40 at 1174 cm⁻¹. Any other figure for such a line is the mean of the two sides', and counts as no value.", "A separate calculation of its harmonic spectrum, by frozen waves, found no imaginary mode at its own wavevectors."]}, "run_times": {"this_property": ["r²SCAN relaxation in a fixed cell, 8 runs (68 atoms, 36 k-points): from 50 s (4 steps) to 87 s (8 steps) on 16 vCPUs (AMD EPYC), summing to 9.0 min.", "r²SCAN DFPT Γ-point phonons with their ground state, 3 runs (68 atoms, 8 k-points): 2.0 to 8.2 min each on 16 vCPUs, summing to 14 min.", "Together these used 6.2 vCPU-hours."]}}